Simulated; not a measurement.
{"formula": "K3Pr2DyS6", "space_group": "C2/m", "property": "Bader charges", "method": {"name": "r²SCAN+rVV10, with Bader's analysis of the density", "program": "our DFT code", "known_error": "In our tests on ten compounds of lanthanides with 4f in the core, our DFT code's charge on the lanthanide was 0.03 to 0.08 e higher than VASP's, and no other element's differed by more."}, "notes": ["A Bader charge is not an oxidation state: in a salt it's usually smaller, and in an alloy it also counts how the atoms share the space.", "Our own script averages the atoms' charges, and gives any maximum of the density on a bond between two like atoms of a non-metal or metalloid to those atoms.", "The remaining notes are on the crystal's structure and ground state.", "Pr and Dy are calculated as trivalent, with their 4f electrons held in the core, so those moments and levels are left out. Their PAW files are pslibrary's, regenerated with an added f projector that was set by agreement with VASP.", "The gap in r²SCAN+rVV10 is usually too narrow, but the 4f levels that are left out, above all Pr's and Tb's, can really lie inside a wide gap, and make the real one narrower still."], "structure": {"cell": {"a": 7.178, "b": 12.432, "c": 7.668, "beta": 108.2}, "sites": [["K", "2a", 0, 0, 0], ["K", "4g", 0, 0.3321, 0], ["Pr", "4h", 0, 0.1665, 0.5], ["Dy", "2d", 0, 0.5, 0.5], ["S", "4i", 0.2475, 0, 0.7096], ["S", "8j", 0.2311, 0.3387, 0.7095]], "relaxed_in": "r²SCAN+rVV10", "starting_structure": "a calculated one from the Alexandria database"}, "values": {"mean_charges_e": {"K": 0.81, "Pr": 1.97, "Dy": 1.97, "S": -1.39}, "mean_basin_volumes_Å3": {"K": 21.0, "Pr": 19.9, "Dy": 16.0, "S": 34.4}}, "ground_state": {"method": "r²SCAN+rVV10", "program": "our DFT code", "energy_above_hull_meV_per_atom": 5, "magnetic_order_without_4f_moments": "none"}, "run_times": {"this_property": ["Our DFT code, r²SCAN+rVV10 single point with Bader charges (12 atoms, 120 k-points): 10 s on 16 vCPUs (Intel Xeon)."]}}